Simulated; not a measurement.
{"formula": "HfTi2N3", "space_group": "Immm", "property": "orbital make-up of the electronic states", "method": {"name": "r²SCAN, with Löwdin's projections of the states", "program": "our DFT code", "known_error": "In our tests on 61 crystals, our DFT code and VASP agreed within 0.05 eV on a centre and 1 point on a share nine times in ten, but another choice of orbitals often changes a share by 10 to 60% of itself, and typically moves a centre by 0.1 eV, or by 0.3 for an early metal's d and 0.7 for a metal's p."}, "notes": ["Our DFT code projects the states on free atoms' orbitals, made orthogonal by Löwdin's method, and our own script averages over energy, so counts and shares are approximate.", "A shell's centre is the mean energy of the middle 80% of its filled states, over all its element's atoms, and its marks are the means around their 10% and 90% points. Its count includes its share of the bonds, so a formally empty shell has one too.", "What a shell has below the lowest energy that is counted, as in the 2s bands of N, O and F, is left out, so its count can be short.", "Energies are from the Fermi level, and states are counted down to −12 eV. A shell may have gaps between its marks, so its centre is a mean and needn't be a level. Weight in a distant band can pull a mark far out, and the centre too.", "Densities of states are of both spins, and are converged to about 5%, except beside narrow peaks and in dips. Those at the Fermi level are averaged over about 0.1 eV, so beside a steep edge they take in its tail.", "The rest of the states lies in shells that aren't named, such as most elements' outer s, or in no orbital, as between the atoms. Most metals' empty p shells aren't projected on, so their neighbours' counts and shares take in part of that weight.", "These states are calculated without spin–orbit coupling, which would split Hf 5d."], "structure": {"cell": {"a": 3.077, "b": 4.347, "c": 9.227}, "sites": [["Hf", "2a", 0, 0, 0], ["Ti", "4i", 0, 0, 0.3289], ["N", "2d", 0.5, 0, 0.5], ["N", "4j", 0.5, 0, 0.1704]], "relaxed_in": "r²SCAN", "starting_structure": "a calculated one from the Alexandria database"}, "values": {"filled_shells": {"Hf 5d": {"electrons_per_atom": 2.3, "centre_eV": -5.11, "lower_mark_eV": -7.4, "upper_mark_eV": -0.9}, "Ti 3d": {"electrons_per_atom": 2.5, "centre_eV": -3.71, "lower_mark_eV": -6.7, "upper_mark_eV": -0.3}, "N 2p": {"electrons_per_atom": 4.2, "centre_eV": -5.55, "lower_mark_eV": -7.3, "upper_mark_eV": -3.7}}, "states_at_the_fermi_level_per_eV_per_atom": 0.4, "mean_states_per_eV_per_atom_in_ranges_from_the_fermi_level": {"−1.5 to 0 eV": 0.26, "−0.3 to 0 eV": 0.38, "0 to 0.3 eV": 0.43, "0 to 1.5 eV": 0.65}, "shares_at_the_fermi_level_percent": {"Ti 3d": 74, "N 2p": 13, "Hf 5d": 10, "the rest": 2}, "states_at_the_fermi_level_per_eV_per_atom_of_its_element": {"Hf 5d": 0.25, "Ti 3d": 0.89, "N 2p": 0.1}}, "ground_state": {"method": "r²SCAN", "program": "our DFT code", "energy_above_hull_meV_per_atom": 32, "magnetic_order": "none"}, "notes_on_the_results": {"notes": ["Within 1.5 eV of the Fermi level the density of states, per eV and atom and averaged over about 0.1 eV, is highest (1.14) at the upper end of that range. Within 1.5 eV of the Fermi level it is lowest (0.14) at the lower end of that range."]}, "run_times": {"this_property": ["Our DFT code, r²SCAN single point with density of states (6 atoms, 12×12×12 k-mesh, 22×22×22 k-mesh for the density of states): 19 s on 16 vCPUs (AMD EPYC)."]}}